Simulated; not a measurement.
{"formula": "Ta2VS6", "space_group": "C2/m", "property": "relaxed structure and formation energy", "method": {"name": "r²SCAN+rVV10", "program": "dft", "known_error": "On layered crystals in our tests, it missed measured formation enthalpies by 0.08 eV per atom and volumes by 1.9% on average. Its competing phases and elements may have used any of our builds. Put on one zero, their energies agreed within 0.13 meV per atom in nine of ten, but about one magnetic run in fifty ended in another state."}, "notes": ["A learned potential took the relaxation's first steps, and DFT finished it. No distortion of lower symmetry was looked for, except any that an order of spins or orbitals brings, so the crystal may be unstable against one.", "The values with spin–orbit coupling rest on a further run, with no atom moved and the spins started along c. All the others leave it out.", "The hull is built from a list of measured and predicted phases of these elements, in the same method. Most of those were relaxed by a learned potential and then loosely by DFT, which in a few left the potential's cell as it was.", "In our tests the cohesive energies of 22 transition metals missed by 0.4 eV per atom on average, and a compound carries its elements' errors in proportion.", "The states at the Fermi level are averaged over about 0.1 eV.", "A label such as S1 counts that element's sites, in the structure's order.", "The formation energy is relative to bcc Ta, bcc V and orthorhombic S₈.", "Our list of phases has no other structure of this formula, so none was compared.", "Without a U, r²SCAN+rVV10 can turn an insulating sulfide or selenide with moments into a metal, as r²SCAN did GaV₄S₈ in our tests, though most such metals had no gap in HSE06 either.", "r²SCAN+rVV10 can give a metal moments that are too large, or that the real one lacks, and can choose the wrong order."], "caution": "Some of these results are doubtful; see the notes after them.", "values": {"formation_energy_eV_per_atom": -1.189, "energy_above_hull_meV_per_atom": 0, "cohesive_energy_eV_per_atom": 5.64, "band_gap_eV": 0.0, "states_at_fermi_level_per_eV_per_atom": 0.28, "unenhanced_sommerfeld_coefficient_mJ_per_K2_per_mol_of_atoms": 0.66, "density_g_per_cm3": 5.57, "volume_Å3_per_atom": 20.04, "magnetic_order": "antiferromagnetic", "kind_of_order_is_decided_in_this_method": true, "net_moment_μB_per_formula_unit": 0.0, "formation_energy_with_spin_orbit_eV_per_atom": -1.186, "band_gap_with_spin_orbit_eV": 0.0, "states_at_fermi_level_with_spin_orbit_per_eV_per_atom": 0.28, "dimensions_of_bonding": 2, "is_polar": false, "nearest_neighbours_Å": {"Ta–S": 2.32, "V–S": 2.44}, "neighbours": {"Ta": "6 S at 2.32 to 2.63 Å and 2 V at 3.21 Å [TaS₆ octahedron, uneven bonds, angles 84 to 98°]", "V": "6 S (2 at 2.44 and 4 at 2.46 Å) and 4 Ta at 3.21 Å [VS₆ octahedron, angles 85 to 95°]", "S1": "2 Ta at 2.44 Å and 1 V at 2.44 Å", "S2": "3 Ta (2 at 2.46 and 1 at 2.63 Å)", "S3": "1 Ta at 2.32 Å and 2 V at 2.46 Å"}, "shortest_distances_of_other_pairs_Å": {"Ta–Ta": 3.4, "V–V": 3.4}, "lowest_mixture_of_other_formulas": [{"formula": "TaVS4", "space_group": "Pmn2_1", "share_of_atoms": 0.533, "formation_energy_eV_per_atom": -1.155, "structure_is_from": "our own calculations"}, {"formula": "Ta4VS8", "space_group": "P6_3/mmc", "share_of_atoms": 0.289, "formation_energy_eV_per_atom": -1.348, "structure_is_by_analogy": true}, {"formula": "TaS3", "space_group": "P2_1/m", "share_of_atoms": 0.178, "formation_energy_eV_per_atom": -0.964, "structure_is_from": "the Materials Project"}], "energy_above_that_mixture_meV_per_atom": -12}, "structure": {"cell": {"a": 15.62, "b": 3.401, "c": 7.135, "beta": 107.85}, "sites": [["Ta", "4i", 0.3484, 0, 0.6828], ["V", "2a", 0, 0, 0], ["S", "4i", 0.1634, 0, 0.0817], ["S", "4i", 0.1718, 0, 0.5768], ["S", "4i", 0.5034, 0, 0.754]], "relaxed_in": "r²SCAN+rVV10", "before_relaxation": {"source": "a calculated one from the Alexandria database", "space_group": "C2/m", "cell": {"a": 16.6, "b": 3.357, "c": 7.634, "beta": 113.74}, "sites": [["Ta", "4i", 0.343, 0, 0.6814], ["V", "2a", 0, 0, 0], ["S", "4i", 0.1572, 0, 0.0852], ["S", "4i", 0.1745, 0, 0.5693], ["S", "4i", 0.4981, 0, 0.7698]]}}, "notes_on_the_results": {"notes": ["Through its 6 S, Ta shares edges with 4 Ta and 2 V. Through its 6 S, V shares edges with 4 Ta and 2 V.", "The strongest bonds, judged by their lengths, form layers, and the shortest contact between those is S–S at 3.59 Å.", "In its magnetic order, a distortion shifts atoms by up to 0.01 Å, which is averaged out in the structure that is given.", "It has no gap, as the valence and conduction bands overlap, by at least 0.32 eV.", "With spin–orbit coupling it has no gap, as the valence and conduction bands overlap by at least 0.32 eV. Without it there is none, as they overlap by at least 0.32 eV. The two overlaps come from different k-points, so a change in them needn't all be the coupling's."]}, "run_times": {"relaxation_and_ground_state": ["The learned potential PET-OMat, first guess at the structure, which DFT may not use (9 atoms): 17 s on 4 vCPUs (AMD EPYC).", "r²SCAN+rVV10 single point (9 atoms, 60 k-points, spin-polarised): 19 s on 4 vCPUs (AMD EPYC).", "r²SCAN+rVV10 single point, 20 runs (light settings): from 7 s (9 atoms, 288 k-points) to 63 s (36 atoms, 96 k-points, spin-polarised) on 16 vCPUs (AMD EPYC), summing to 5.9 min.", "r²SCAN+rVV10 relaxation, 7 runs (spin-polarised): from 20 s (9 atoms, 240 k-points, 6 steps) to 1.9 min (36 atoms, 60 k-points, 9 steps) on 16 vCPUs (AMD EPYC), summing to 6.9 min.", "r²SCAN+rVV10 single point with band energies, 2 runs (18 atoms, 320 k-points, spin-polarised): 67 s (bands at 37 k-points) and 90 s (bands at 364 k-points) on 16 vCPUs (AMD EPYC).", "r²SCAN+rVV10 single point with density of states (18 atoms, 60 k-points, 480-point k-mesh for the density of states, spin-polarised): 32 s on 16 vCPUs (AMD EPYC).", "r²SCAN+rVV10+SOC single point with density of states (18 atoms, 60 k-points, 480-point k-mesh for the density of states): 2.0 min on 16 vCPUs (AMD EPYC).", "r²SCAN+rVV10+SOC single point with band energies (18 atoms, 60 k-points, bands at 14 k-points): 62 s on 16 vCPUs (AMD EPYC).", "Together these used 5.1 vCPU-hours."]}}